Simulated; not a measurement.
{"formula": "VPt6Ga", "space_group": "P4/mmm", "property": "orbital make-up of the electronic states", "method": {"name": "r²SCAN, with Löwdin's projections of the states", "program": "our DFT code", "known_error": "In our tests on 61 crystals, our DFT code and VASP agreed within 0.05 eV on a centre and 1 point on a share nine times in ten, but another choice of orbitals often changes a share by 10 to 60% of itself, and typically moves a centre by 0.1 eV, or by 0.3 for an early metal's d and 0.7 for a metal's p."}, "notes": ["Our DFT code projects the states on free atoms' orbitals, made orthogonal by Löwdin's method, and our own script averages over energy, so counts and shares are approximate.", "A shell's centre is the mean energy of the middle 80% of its filled states, over all its element's atoms, and its marks are the means around their 10% and 90% points. Its count includes its share of the bonds, so a formally empty shell has one too.", "Energies are from the Fermi level, and states are counted down to −12 eV, or −17 for V 3d, Ga 4s and Ga 4p. A shell may have gaps between its marks, so its centre is a mean and needn't be a level. Weight in a distant band can pull a mark far out, and the centre too.", "Densities of states are of both spins, and are converged to about 5%, except beside narrow peaks and in dips. Those at the Fermi level are averaged over about 0.1 eV, so beside a steep edge they take in its tail.", "The rest of the states lies in shells that aren't named, such as most elements' outer s, or in no orbital, as between the atoms. Most metals' empty p shells aren't projected on, so their neighbours' counts and shares take in part of that weight.", "These states are calculated without spin–orbit coupling, which would split Pt 5d.", "The remaining notes are on the crystal's structure and ground state.", "r²SCAN can give a metal moments that are too large, or that the real one lacks, and can choose the wrong order."], "caution": "The crystal's structure or ground state is in some doubt; see the notes after the results.", "structure": {"cell": {"a": 3.9, "c": 7.811}, "sites": [["V", "1a", 0, 0, 0], ["Pt", "1c", 0.5, 0.5, 0], ["Pt", "1d", 0.5, 0.5, 0.5], ["Pt", "4i", 0, 0.5, 0.2453], ["Ga", "1b", 0, 0, 0.5]], "relaxed_in": "r²SCAN", "starting_structure": "a calculated one, made by putting other elements into a structure from the Materials Project or the Crystallography Open Database and relaxing it with the learned potential PET-OMat"}, "values": {"filled_shells": {"V 3d": {"electrons_per_atom": 3.7, "centre_eV": -2.44, "lower_mark_eV": -5.8, "upper_mark_eV": -0.4}, "Pt 5d": {"electrons_per_atom": 8.9, "centre_eV": -3.74, "lower_mark_eV": -6.3, "upper_mark_eV": -1.2}, "Ga 4s": {"electrons_per_atom": 1.3, "centre_eV": -7.09, "lower_mark_eV": -10.0, "upper_mark_eV": -1.3}, "Ga 4p": {"electrons_per_atom": 2.2, "centre_eV": -5.03, "lower_mark_eV": -8.0, "upper_mark_eV": -1.5}}, "states_at_the_fermi_level_per_eV_per_atom": 0.63, "mean_states_per_eV_per_atom_in_ranges_from_the_fermi_level": {"−1.5 to 0 eV": 0.77, "−0.3 to 0 eV": 0.78, "0 to 0.3 eV": 0.52, "0 to 1.5 eV": 0.65}, "shares_at_the_fermi_level_percent": {"Pt 5d": 78, "V 3d": 15, "Ga 4p": 2, "the rest": 5}, "states_at_the_fermi_level_per_eV_per_atom_of_its_element": {"V 3d": 0.75, "Pt 5d": 0.66, "Ga 4s": 0.022, "Ga 4p": 0.11}}, "ground_state": {"method": "r²SCAN", "program": "our DFT code", "energy_above_hull_meV_per_atom": 0, "magnetic_order": "antiferromagnetic", "kind_of_order_is_decided_in_this_method": false}, "notes_on_the_results": {"notes": ["Within 1.5 eV of the Fermi level the density of states, per eV and atom and averaged over about 0.1 eV, is highest (1.20) at −1.30 eV. Within 1.5 eV of the Fermi level it is lowest (0.42) at +1.05 eV.", "The remaining notes are on the crystal's structure and ground state.", "The magnetic order is undecided, since the lowest states are too close to rank with confidence."]}, "run_times": {"this_property": ["Our DFT code, r²SCAN single point with density of states (16 atoms, 243 k-points, 1,445-point k-mesh for the density of states, spin-polarised): 45 s on 16 vCPUs (AMD EPYC)."]}}